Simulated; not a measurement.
{"formula": "CaTiRuO6", "space_group": "P-3", "property": "magnetic moments under pressure", "method": {"name": "r²SCAN, from cells of slightly less and more volume with the shape and atoms relaxed, at 0 K", "program": "dft", "known_error": "In our tests of r²SCAN on three strongly magnetic metals, the net moment's fall with pressure was within 12% of the measured one in two of them, but three times too small in YFe₂, and in 29 crystals whose d ln m/d ln V was 1 or more, another meta-GGA found no magnetic order in half, and typically differed by a factor of two in the rest."}, "notes": ["The remaining notes are on the crystal's structure and ground state.", "Without a U, r²SCAN can turn an insulating oxide or halide with moments into a metal.", "r²SCAN can give a metal moments that are too large, or that the real one lacks, and can choose the wrong order."], "caution": "The crystal's structure or ground state is in some doubt; see the notes after the results.", "values": {"log_moment_slope_with_log_volume": 0.06, "hydrostatic_bulk_modulus_GPa": 97.9}, "structure": {"cell": {"a": 5.101, "c": 9.966}, "sites": [["Ca", "1a", 0, 0, 0], ["Ca", "1b", 0, 0, 0.5], ["Ti", "2d", "1/3", "2/3", 0.2363], ["Ru", "2d", "1/3", "2/3", 0.7396], ["O", "6g", 0.005, 0.3742, 0.6414], ["O", "6g", 0.0076, 0.6371, 0.8541]], "relaxed_in": "r²SCAN", "starting_structure": "a calculated one from the Alexandria database"}, "ground_state": {"method": "r²SCAN", "program": "dft", "energy_above_hull_meV_per_atom": 75, "magnetic_order": "ferromagnetic"}, "notes_on_the_results": {"notes": ["With 2% less and more volume (steps of 0.02 in ln V), and the shape and atoms relaxed, in the same magnetic order, the pressure changes by +2.05 and −1.87 GPa, which is a bulk modulus of 97.9 GPa. Each 1% of volume changes a by 0.14% and c by 0.72%.", "The integral of the spin density's size, which is 0.23 μB per atom, changes by −0.12% when squeezed and by +0.13% when stretched, so d ln m/d ln V is 0.06. The net moment doesn't change.", "The remaining notes are on the crystal's structure and ground state.", "The crystal's relaxation began in space group P-31c with 18 atoms in the primitive cell, and didn't keep that symmetry.", "The ground state's Fermi level lies about 0.3 eV below a gap of about 0.6 eV, with 2 holes between them for every 18 atoms.", "The ground state leaves out spin–orbit coupling, which is strong on Ru, and can change or remove the moments, and with them the order and any gap."]}, "run_times": {"this_property": ["r²SCAN relaxation in a fixed cell, 9 runs (36 atoms, 240 k-points, spin-polarised): from 2.5 min (1 step) to 6.2 min (7 steps) on 16 vCPUs (AMD EPYC), summing to 38 min."]}}